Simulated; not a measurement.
{"material": "amorphous Ni₇₀W₃₀", "nominal_atomic_percent": {"Ni": 70.0, "W": 30.0}, "how_its_cells_were_made": "The learned potential PET-MAD-S 1.6 cooled 6 melts of about 100 atoms (starting temperature 2100 to 2200 K) at 16 to 150 K/ps, with its pressure corrected to DFT's, to 45% of their starting temperature, and then to 300 K in a few ps. VASP, in r²SCAN at one k-point, without spin, then relaxed each glass's atoms and volume at 0 K. So fast a quench leaves more disorder than a real glass has, and the composition may really crystallise or unmix.", "cell": "Number 1 of 6. One cell's values scatter about the glass's.", "atoms_in_the_cell": {"Ni": 70, "W": 30}, "structure": {"method": "A learned potential's quench, relaxed in r²SCAN by VASP.", "cubic_cell_side_angstrom": 10.673, "positions_angstrom": {"Ni": [[0.16, 7.03, 8.92], [7.87, 2.62, 7.03], [2.52, 0.42, 6.76], [5.41, 6.89, 5.33], [3.16, 8.2, 1.4], [9.14, 1.8, 1.68], [2.07, 6.69, 2.91], [9.62, 2.26, 8.54], [8.51, 8.6, 3.67], [3.3, 5.84, 0.88], [4.08, 9.37, 5.83], [1.09, 2.21, 7.23], [3.47, 7.5, 7.07], [3.31, 3.87, 10.07], [1.25, 3.22, 1.36], [3.31, 10.41, 2.3], [7.35, 0.8, 5.3], [10.37, 0.1, 7.89], [0.21, 5.3, 2.07], [4.69, 4.5, 5.49], [3.48, 2.34, 5.59], [5.06, 5.74, 7.42], [1.37, 2.75, 9.43], [9.95, 3.48, 0.01], [10.38, 3.26, 3.39], [6.63, 9.06, 9.62], [5.95, 4.66, 1.39], [6.62, 4.86, 4.03], [5.29, 2.57, 10.5], [10.58, 7.62, 3.39], [3.77, 3.61, 1.63], [3.03, 6.02, 5.15], [4.95, 7.56, 8.97], [7.24, 6.77, 8.35], [7.75, 7.34, 5.78], [1.49, 9.14, 2.93], [4.03, 9.73, 8.21], [7.37, 6.19, 0.15], [4.89, 1.34, 1.82], [1.85, 8.08, 5.09], [7.87, 0.17, 7.65], [8.15, 4.45, 8.8], [1.51, 3.95, 5.76], [9.78, 3.98, 5.85], [6.27, 9.13, 4.63], [5.45, 9.45, 2.19], [1.69, 9.92, 0.65], [1.1, 1.83, 4.83], [2.97, 1.96, 3.17], [9.7, 1.47, 6.1], [7.48, 8.82, 1.25], [9.64, 5.72, 10.53], [1.28, 5.19, 10.31], [1.93, 0.15, 9.09], [0.62, 5.76, 4.65], [8.91, 7.96, 10.25], [8.66, 9.68, 5.72], [9.29, 6.05, 7.19], [3.2, 5.96, 9.08], [8.98, 6.98, 1.85], [0.11, 9.28, 9.7], [10.19, 7.74, 5.76], [6.62, 0.35, 0.64], [6.01, 2.7, 5.59], [6.03, 0.78, 9.06], [5.84, 3.2, 8.1], [2.57, 10.63, 4.49], [5.06, 3.13, 3.51], [9.51, 0.81, 3.86], [6.88, 2.51, 2.03]], "W": [[2.5, 8.17, 9.6], [3.1, 4.11, 7.5], [5.0, 0.62, 4.12], [0.04, 4.45, 8.33], [0.67, 7.44, 0.84], [9.83, 9.63, 1.7], [7.71, 2.46, 10.19], [6.2, 8.81, 7.15], [5.28, 7.36, 0.7], [9.06, 8.55, 7.85], [5.37, 0.68, 6.75], [8.58, 10.57, 9.99], [2.2, 4.23, 3.47], [1.39, 9.0, 7.38], [3.69, 1.77, 8.6], [7.42, 0.13, 2.9], [0.09, 1.06, 10.58], [4.46, 5.67, 3.12], [0.89, 0.86, 2.54], [3.95, 8.24, 3.74], [7.18, 4.91, 6.46], [8.97, 5.71, 4.12], [1.38, 6.23, 6.97], [0.3, 10.06, 5.18], [5.5, 5.04, 9.69], [8.42, 4.44, 1.79], [6.67, 7.1, 2.94], [4.32, 10.1, 10.63], [8.1, 2.89, 4.29], [2.82, 1.55, 0.5]]}}, "density": {"method": "The volume that VASP's r²SCAN gave after the learned potential's quench.", "known_error": "Against 31 measured amorphous metals it was 3% high on average, and its root-mean-square error in a change was 9%.", "g_per_cm3": 13.1}, "resistivity": {"method": "Calculated by the Kubo–Greenwood formula, in r²SCAN without spin, by our plane-wave PAW DFT code, at 500 eV on a shifted 3×3×3 mesh. The formula's delta function is broadened to a half-width of 0.1 eV at 1/e of its height. The conductivity is averaged over the axes. The structure is VASP's relaxed one, with no thermal motion, so the temperature enters only by the Fermi function. Spin–orbit coupling, localisation beyond the cell, and a real sample's impurities, voids and surfaces are left out.", "known_error": "It narrowly missed our bar on 93 measured amorphous metals with under 40% of Mn, Fe and Co. It was about 10% low on average, and the root-mean-square error of the logarithm was 26% (32% among films), against 53% for one constant. By a split made afterwards, the 71 that are based on transition metals give 21% against 28%, with 83% of clearly different pairs in the right order, where our bar is 85%. All ten that measure over 300 µΩ cm came out at 0.4 to 0.7 of that. Only one of the 93 held nitrogen, and none was a boride or phosphide of an early transition metal.", "at_300_k_microohm_cm": 134.0, "at_other_broadenings_microohm_cm": {"0.05 eV": 136.0, "0.2 eV": 131.0, "0.4 eV": 129.0}, "notes_on_the_results": {"cautions": ["Among the checked alloys that were calculated at 100 to 200 µΩ cm, one constant did as well as this method (22%), so a small difference from another such alloy may not be real."]}}, "density_of_states": {"method": "Our sums over the same levels, in r²SCAN without spin, by our plane-wave PAW DFT code, each broadened by exp(−x²/s²) with s = 0.15 eV, and counting both spins.", "known_error": "It wasn't checked against measurements. A measured Sommerfeld coefficient is larger than the bare one, by the electrons' coupling to vibrations and spins.", "at_the_fermi_level_per_ev_and_atom": 0.9}, "run_times": ["r²SCAN ground state and Kubo–Greenwood sums in our DFT code (100 atoms): 251 s on 16 vCPUs (AMD EPYC)."]}